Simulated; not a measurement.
{"formula": "La2AgAl3", "space_group": "Cm", "property": "relaxed structure and formation energy", "method": {"name": "r²SCAN", "program": "dft", "known_error": "On alloys and other crystals with few anions or none in our tests, it missed measured formation enthalpies by 0.05 eV per atom and volumes by 1.5% on average. Its competing phases and elements may have used any of our builds. Put on one zero, their energies agreed within 0.13 meV per atom in nine of ten, but about one magnetic run in fifty ended in another state."}, "notes": ["A learned potential took the relaxation's first steps, and DFT finished it. No distortion of lower symmetry was looked for, except any that an order of spins or orbitals brings, so the crystal may be unstable against one.", "The hull is built from a list of measured and predicted phases of these elements, in the same method. Most of those were relaxed by a learned potential and then loosely by DFT, which in a few left the potential's cell as it was.", "In our tests the cohesive energies of 22 transition metals missed by 0.4 eV per atom on average, and a compound carries its elements' errors in proportion.", "The states at the Fermi level are averaged over about 0.1 eV.", "A label such as La1 counts that element's sites, in the structure's order.", "The formation energy is relative to double hcp La, fcc Ag and fcc Al."], "caution": "Some of these results are doubtful; see the notes after them.", "values": {"formation_energy_eV_per_atom": -0.477, "energy_above_hull_meV_per_atom": 13, "cohesive_energy_eV_per_atom": 4.06, "band_gap_eV": 0.0, "states_at_fermi_level_per_eV_per_atom": 0.34, "unenhanced_sommerfeld_coefficient_mJ_per_K2_per_mol_of_atoms": 0.81, "density_g_per_cm3": 5.38, "volume_Å3_per_atom": 24.02, "magnetic_order": "none", "dimensions_of_bonding": 3, "is_polar": true, "nearest_neighbours_Å": {"Al–Al": 2.67, "Ag–Al": 2.73, "La–Al": 3.2, "La–Ag": 3.21}, "neighbours": {"La1": "9 Al at 3.20 to 3.48 Å, 3 Ag (1 at 3.35 and 2 at 3.52 Å) and 4 La (1 at 3.92, 2 at 3.99 and 1 at 4.00 Å)", "La2": "3 Ag (2 at 3.21 and 1 at 3.27 Å), 9 Al at 3.26 to 3.52 Å and 4 La (1 at 3.92, 2 at 3.99 and 1 at 4.00 Å)", "Ag": "4 Al (2 at 2.73, 1 at 2.74 and 1 at 3.00 Å) and 6 La at 3.21 to 3.52 Å", "Al1": "3 Al (1 at 2.67 and 2 at 2.74 Å), 1 Ag at 3.00 Å and 6 La at 3.26 to 3.48 Å", "Al2": "3 Al (2 at 2.74 and 1 at 2.92 Å), 1 Ag at 2.74 Å and 6 La at 3.20 to 3.52 Å", "Al3": "2 Al at 2.67 and 2.92 Å, 2 Ag at 2.73 Å and 6 La at 3.23 to 3.52 Å"}, "lowest_mixture_of_other_formulas": [{"formula": "LaAl2", "space_group": "Fd-3m", "share_of_atoms": 0.5, "formation_energy_eV_per_atom": -0.541, "structure_is_from": "the Materials Project"}, {"formula": "LaAgAl", "space_group": "Imm2", "share_of_atoms": 0.5, "formation_energy_eV_per_atom": -0.439, "structure_is_by_analogy": true}], "energy_above_that_mixture_meV_per_atom": 13}, "structure": {"cell": {"a": 10.868, "b": 4.747, "c": 7.797, "beta": 134.23}, "sites": [["La", "2a", 0, 0, 0], ["La", "2a", 0.0878, 0, 0.5907], ["Ag", "2a", 0.3789, 0, 0.5715], ["Al", "2a", 0.3815, 0, 0.1896], ["Al", "2a", 0.7063, 0, 0.0183], ["Al", "2a", 0.7051, 0, 0.3918]], "relaxed_in": "r²SCAN", "before_relaxation": {"source": "a guess, made by putting other elements into another crystal's structure, and relaxing or resizing it with learned potentials", "space_group": "Cm", "cell": {"a": 11.002, "b": 4.661, "c": 7.741, "beta": 133.43}, "sites": [["La", "2a", 0, 0, 0], ["La", "2a", 0.0914, 0, 0.5954], ["Ag", "2a", 0.3758, 0, 0.5616], ["Al", "2a", 0.3818, 0, 0.1882], ["Al", "2a", 0.7058, 0, 0.0123], ["Al", "2a", 0.7056, 0, 0.393]]}}, "notes_on_the_results": {"notes": ["Learned potentials relaxed some other structures of this formula and put them higher, and DFT didn't calculate them, so one may still be lower. The nearest is in space group P6_3/mmc, and is estimated to lie about 20 meV per atom higher.", "The relaxed crystal is itself among the listed phases, one built by analogy with a form of Sr₂AgAl₃.", "No lower state came from starting with parallel or opposed spins."]}, "run_times": {"relaxation_and_ground_state": ["The learned potential PET-MAD, first guess at the structure, which DFT may not use (6 atoms): 10 s on 4 vCPUs (Intel Xeon).", "r²SCAN single point, 7 runs (6 atoms): from 10 s (256 k-points, light settings) to 48 s (256 k-points, spin-polarised, light settings) on 4 vCPUs, summing to 3.4 min.", "r²SCAN single point, 4 runs (12 atoms, 128 k-points, spin-polarised, light settings): 14 to 28 s each on 16 vCPUs (AMD EPYC), summing to 86 s.", "r²SCAN relaxation (6 atoms, 256 k-points, 6 steps): 13 s on 16 vCPUs (AMD EPYC).", "r²SCAN single point with band energies (6 atoms, 320 k-points, bands at 390 k-points): 9 s on 16 vCPUs (AMD EPYC).", "Together these used 43 vCPU-minutes."]}}